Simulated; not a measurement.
{"material": "amorphous SiO₂/largely crystalline HfO₂ with an oxide layer of 75% Ba and 25% Cs", "family": "dipole layers between amorphous silica and largely crystalline hafnia", "design": {"dopant": "Ba", "codopant": "Cs", "share": 25}, "added_cations_1e14_per_cm2": {"Ba": 5.44, "Cs": 1.81}, "method": "Learned potentials made this structure. NEP89 quenched the two films, and PET-MAD relaxed them, and then, with every mass set to 25 u, melted the middle of the stack at 5000 K, held it at 3200 K for 4.5 ps, cooled it to 1400 K in 9 ps and then to 100 K, and relaxed it. r²SCAN at 500 eV (PAW, Γ point, dipole correction) then relaxed it for up to 12 steps, towards 0.12 eV/Å. Atoms tagged 0 stayed where the potentials put them, and those tagged 2 moved as one body. The undoped stacks' and crystalline oxides' values were calculated beforehand in the DFT code, with the same PAW files. A threshold shift is the vacuum step of a blank, which is the same stack with a layer of HfO₂, less this stack's.", "check_against_measurements": "This method missed its check: for six elements, differences between mean shifts were 0.32 V off, where 0.25 was allowed and predicting no change gives 0.44. That supports a large change's direction, and not its size. The other quantities are unchecked. No measured shift was compared for Ba. No measured shift was compared for Cs.", "limits": "There is no silicon channel, gate metal or fixed charge, and the layer was put at the interface by hand. The potentials have no explicit long-range electrostatics. PET-MAD's energies favour large dipoles more than r²SCAN's do, so it probably exaggerates differences between layers. The slab's free faces can set its gap. The melt's height is fixed by an assumed volume for each oxide, which the added thickness mostly repeats.", "note": "This is one small glass. Its step scatters from glass to glass by 0.6 to 1.2 V, depending on the layer, so only the mean of many is a prediction. A state's shares are as the DFT code divides it among the atoms, and another division would give other shares.", "zero_of_the_shifts": "The blank only adds HfO₂ to HfO₂, which should shift nothing, yet its vacuum step lies 0.26 ± 0.05 V from that of the stack with no layer, for an unknown cause. So the zero of these shifts is unsure by about that much, and those from the blank were mostly more negative than the measured ones.", "threshold_shift_of_all_cells_V": {"mean": -1.542, "standard_error": 0.089, "cells": 127, "mean_from_the_stack_with_no_layer": -1.273}, "r2SCAN": {"vacuum_step_hafnia_less_silica_eV": -1.325, "slab_gap_eV": 3.731, "highest_filled_state_shares": {"O": 0.94, "Si": 0.04, "Hf": 0.0, "Ba": 0.01, "Cs": 0.0}, "lowest_empty_state_shares": {"O": 0.4, "Si": 0.0, "Hf": 0.59, "Ba": 0.0, "Cs": 0.0}, "threshold_shift_V": -0.352, "largest_force_left_eV_per_angstrom": 0.083, "dopants": {"Ba": {"effective_coordination_number": 5.13, "oxygen_bond_angstrom": 2.655, "share_of_its_oxygens_on_Si": 0.73, "share_of_its_oxygens_on_Hf": 0.35}, "Cs": {"effective_coordination_number": 5.29, "oxygen_bond_angstrom": 3.088, "share_of_its_oxygens_on_Si": 0.78, "share_of_its_oxygens_on_Hf": 0.33}}, "Si_O_Si_bridges": 39, "oxygens_on_one_Si": 18, "O_O_bonds": 0}, "structure_from_the_learned_potentials": {"cell_angstrom": [10.5, 10.5, 30.0], "elements": "O O O O Si O O Si Si Si O O Si O O O O Si Si O O O O O Si Si O Si O O O O O Si Si Si O Si Si Si Si O O O O O O Si O O O O O O O O O O Si Si Si O O Si O O Si O O O Si O O O Hf O O Hf O O O Hf O O Hf O Hf Hf O O O O Hf Hf Hf O O O Hf Hf O O O O O O O Hf Hf Hf Hf O O Hf Hf O O O O Hf O O Hf Hf O Hf O Hf O O O Hf O O O O O O Hf O O O O O O O O O O O Ba O Cs Cs Ba Ba Ba Ba Ba", "tags": "010010111110011101101110100110101000000001110010011010100001000001101110212112121222212221121112211222222211111112221111121121121212121222221211111111111111111", "positions_angstrom": [[6.782, 2.084, 7.524], [8.797, 8.818, 10.678], [2.41, 1.189, 8.321], [6.141, 0.869, 5.284], [0.564, 8.481, 17.63], [6.708, 7.78, 6.553], [3.565, 8.281, 13.516], [2.287, 3.428, 10.917], [10.213, 4.944, 9.803], [5.132, 8.242, 13.111], [5.937, 5.558, 17.201], [4.824, 8.987, 5.405], [7.979, 6.825, 6.971], [5.532, 1.452, 12.633], [4.868, 6.056, 9.851], [1.17, 4.519, 10.432], [10.348, 5.186, 8.206], [2.488, 0.612, 9.828], [8.673, 7.417, 9.922], [9.706, 1.882, 7.927], [2.587, 3.733, 12.446], [5.227, 6.897, 12.141], [9.994, 6.528, 10.352], [5.014, 4.557, 7.721], [5.299, 0.399, 11.372], [10.426, 5.354, 6.591], [1.465, 5.712, 6.139], [7.418, 5.488, 17.727], [2.068, 9.51, 9.424], [2.702, 5.34, 8.416], [9.072, 3.988, 10.248], [10.083, 3.88, 6.034], [1.79, 1.846, 10.661], [9.359, 0.531, 8.761], [7.016, 2.098, 5.911], [4.957, 0.007, 6.012], [5.346, 5.989, 5.463], [6.513, 0.741, 8.381], [1.21, 9.049, 8.044], [5.143, 7.518, 6.072], [9.977, 2.309, 6.38], [7.324, 6.733, 10.449], [0.577, 9.489, 11.861], [6.08, 7.978, 14.373], [9.336, 6.486, 6.095], [7.905, 10.429, 8.4], [3.788, 0.321, 10.751], [2.366, 6.455, 7.29], [0.948, 1.643, 6.045], [5.581, 9.446, 12.028], [6.156, 0.89, 10.021], [7.331, 5.355, 7.16], [1.424, 8.08, 16.384], [8.602, 1.874, 5.571], [3.667, 3.66, 9.997], [1.222, 7.476, 7.835], [6.362, 3.542, 5.511], [3.753, 7.246, 6.936], [2.174, 0.802, 6.725], [6.032, 6.005, 11.033], [5.979, 4.816, 6.441], [10.334, 9.829, 8.32], [5.356, 10.391, 7.61], [4.13, 4.898, 9.038], [1.809, 9.721, 6.697], [5.776, 0.177, 15.145], [5.532, 1.538, 14.381], [3.577, 0.885, 5.905], [9.536, 0.749, 10.36], [6.269, 4.574, 11.666], [9.595, 9.992, 11.516], [8.545, 7.534, 8.29], [7.599, 5.571, 22.889], [7.43, 1.645, 19.078], [2.348, 6.69, 23.186], [2.257, 6.952, 20.972], [3.285, 4.315, 19.555], [9.35, 1.439, 23.187], [8.446, 4.959, 16.535], [7.597, 8.097, 22.697], [9.453, 9.394, 20.273], [4.098, 4.107, 24.286], [4.089, 2.85, 22.703], [5.848, 8.063, 24.649], [2.347, 1.442, 23.187], [8.934, 1.408, 16.902], [5.85, 6.689, 23.181], [4.097, 9.356, 24.284], [2.35, 5.256, 24.716], [9.298, 1.644, 20.955], [5.929, 9.457, 20.919], [0.595, 8.097, 22.7], [7.552, 8.222, 20.407], [2.477, 0.425, 19.542], [4.283, 3.093, 20.67], [5.851, 5.255, 24.709], [0.596, 2.848, 22.705], [5.893, 7.028, 20.962], [5.848, 0.342, 19.519], [5.849, 1.439, 23.186], [9.349, 2.812, 24.657], [2.345, 8.063, 24.655], [5.848, 0.003, 24.712], [2.349, 0.005, 24.713], [4.097, 0.324, 22.894], [7.597, 2.847, 22.702], [0.655, 4.457, 19.275], [8.456, 3.006, 15.826], [7.565, 3.063, 20.565], [0.413, 2.814, 20.56], [4.178, 8.16, 20.54], [9.305, 4.168, 20.987], [4.152, 9.732, 19.06], [0.598, 9.352, 24.284], [7.599, 9.352, 24.282], [9.349, 0.002, 24.714], [7.932, 4.356, 18.876], [2.35, 9.614, 21.026], [3.802, 7.162, 18.868], [9.11, 0.387, 18.704], [9.367, 6.956, 21.026], [7.599, 0.322, 22.895], [2.335, 5.83, 18.775], [9.499, 5.573, 19.579], [9.347, 8.06, 24.652], [0.705, 8.391, 20.621], [5.91, 4.135, 20.611], [7.6, 4.105, 24.282], [0.42, 7.127, 18.754], [9.347, 5.254, 24.711], [4.176, 1.715, 19.108], [0.599, 4.104, 24.289], [2.704, 5.378, 16.943], [5.847, 2.815, 24.654], [6.806, 2.609, 14.709], [0.599, 0.321, 22.894], [0.6, 5.569, 22.896], [2.347, 2.814, 24.659], [9.35, 6.688, 23.182], [4.09, 8.099, 22.7], [2.312, 1.919, 21.022], [4.097, 5.573, 22.894], [7.338, 9.607, 18.818], [0.6, 1.356, 19.093], [1.387, 9.356, 18.76], [9.699, 9.314, 17.405], [5.867, 1.634, 21.108], [7.984, 6.79, 18.641], [4.224, 2.362, 14.814], [8.811, 0.052, 12.794], [8.197, 2.677, 12.059], [9.677, 3.129, 14.44], [0.62, 5.652, 14.813], [1.604, 1.007, 13.882], [4.161, 7.969, 16.353], [4.423, 3.54, 17.14], [8.021, 9.557, 15.043], [2.116, 7.668, 11.4], [4.631, 4.569, 13.535]]}, "structure_after_r2SCAN": {"cell_angstrom": [10.5, 10.5, 30.0], "elements": "O O O O Si O O Si Si Si O O Si O O O O Si Si O O O O O Si Si O Si O O O O O Si Si Si O Si Si Si Si O O O O O O Si O O O O O O O O O O Si Si Si O O Si O O Si O O O Si O O O Hf O O Hf O O O Hf O O Hf O Hf Hf O O O O Hf Hf Hf O O O Hf Hf O O O O O O O Hf Hf Hf Hf O O Hf Hf O O O O Hf O O Hf Hf O Hf O Hf O O O Hf O O O O O O Hf O O O O O O O O O O O Ba O Cs Cs Ba Ba Ba Ba Ba", "tags": "010010111110011101101110100110101000000001110010011010100001000001101110212112121222212221121112211222222211111112221111121121121212121222221211111111111111111", "positions_angstrom": [[6.782, 2.084, 7.524], [8.832, 8.847, 10.638], [2.41, 1.189, 8.321], [6.141, 0.869, 5.284], [0.117, 8.239, 17.002], [6.708, 7.78, 6.553], [3.472, 8.493, 13.273], [2.289, 3.46, 10.925], [10.183, 4.942, 9.793], [5.027, 8.282, 12.922], [5.593, 5.53, 16.307], [4.824, 8.987, 5.405], [7.979, 6.825, 6.971], [5.433, 1.418, 12.53], [4.929, 6.081, 9.728], [1.128, 4.49, 10.409], [10.348, 5.186, 8.206], [2.467, 0.606, 9.826], [8.661, 7.435, 9.921], [9.706, 1.882, 7.927], [2.558, 3.858, 12.431], [5.021, 6.935, 11.976], [9.972, 6.527, 10.348], [5.014, 4.557, 7.721], [5.276, 0.372, 11.286], [10.426, 5.354, 6.591], [1.465, 5.712, 6.139], [6.999, 5.456, 17.008], [2.052, 9.508, 9.412], [2.702, 5.34, 8.416], [8.997, 4.037, 10.215], [10.083, 3.88, 6.034], [1.84, 1.859, 10.686], [9.359, 0.531, 8.761], [7.016, 2.098, 5.911], [4.957, 0.007, 6.012], [5.346, 5.989, 5.463], [6.513, 0.741, 8.381], [1.21, 9.049, 8.044], [5.143, 7.518, 6.072], [9.977, 2.309, 6.38], [7.304, 6.817, 10.513], [0.584, 9.597, 11.812], [5.89, 7.9, 14.206], [9.336, 6.486, 6.095], [7.905, 10.429, 8.4], [3.791, 0.249, 10.668], [2.366, 6.455, 7.29], [0.948, 1.643, 6.045], [5.673, 9.434, 11.906], [6.15, 0.933, 9.991], [7.331, 5.355, 7.16], [0.978, 7.85, 15.755], [8.602, 1.874, 5.571], [3.671, 3.683, 10.01], [1.222, 7.476, 7.835], [6.362, 3.542, 5.511], [3.753, 7.246, 6.936], [2.174, 0.802, 6.725], [5.984, 6.053, 10.984], [5.979, 4.816, 6.441], [10.334, 9.829, 8.32], [5.356, 10.391, 7.61], [4.13, 4.898, 9.038], [1.809, 9.721, 6.697], [5.487, 0.16, 15.028], [5.292, 1.514, 14.23], [3.577, 0.885, 5.905], [9.543, 0.8, 10.337], [6.214, 4.657, 11.684], [9.592, 10.042, 11.471], [8.545, 7.534, 8.29], [7.103, 5.342, 22.213], [6.898, 1.451, 18.399], [1.851, 6.461, 22.509], [1.758, 6.713, 20.315], [2.618, 4.061, 19.057], [8.853, 1.209, 22.511], [8.269, 5.09, 16.028], [7.101, 7.868, 22.021], [8.983, 9.158, 19.716], [3.601, 3.877, 23.609], [3.593, 2.62, 22.026], [5.352, 7.833, 23.972], [1.851, 1.212, 22.511], [8.703, 1.306, 16.497], [5.353, 6.459, 22.504], [3.601, 9.126, 23.607], [1.854, 5.027, 24.039], [8.813, 1.418, 20.204], [5.428, 9.226, 20.248], [0.098, 7.867, 22.023], [7.085, 8.009, 19.777], [2.006, 0.162, 18.913], [3.736, 2.829, 20.022], [5.355, 5.025, 24.033], [0.1, 2.618, 22.028], [5.404, 6.787, 20.328], [5.36, 0.102, 18.846], [5.352, 1.21, 22.509], [8.852, 2.582, 23.981], [1.849, 7.834, 23.979], [5.352, -0.226, 24.036], [1.853, -0.224, 24.037], [3.601, 0.095, 22.217], [7.101, 2.617, 22.025], [0.099, 4.189, 18.512], [8.232, 2.996, 15.588], [7.022, 2.858, 19.855], [-0.046, 2.603, 19.855], [3.694, 7.894, 19.873], [8.774, 3.928, 20.233], [3.685, 9.45, 18.368], [0.101, 9.123, 23.608], [7.102, 9.122, 23.606], [8.852, -0.228, 24.038], [7.372, 4.149, 18.065], [1.882, 9.373, 20.4], [3.35, 6.83, 18.245], [8.654, 0.205, 18.2], [8.901, 6.687, 20.352], [7.102, 0.093, 22.219], [1.809, 5.571, 18.091], [8.985, 5.341, 18.85], [8.851, 7.831, 23.975], [0.234, 8.134, 19.969], [5.345, 3.883, 19.744], [7.103, 3.876, 23.606], [-0.066, 6.874, 18.088], [8.851, 5.025, 24.035], [3.661, 1.448, 18.481], [0.102, 3.874, 23.612], [2.294, 5.038, 16.342], [5.351, 2.585, 23.977], [6.535, 2.608, 14.596], [0.102, 0.091, 22.218], [0.104, 5.34, 22.219], [1.85, 2.584, 23.983], [8.854, 6.458, 22.506], [3.593, 7.87, 22.023], [1.82, 1.662, 20.388], [3.601, 5.344, 22.218], [6.899, 9.41, 18.206], [0.19, 1.104, 18.474], [0.973, 9.063, 18.139], [9.273, 9.11, 16.881], [5.38, 1.414, 20.442], [7.428, 6.648, 18.091], [3.962, 2.327, 14.57], [8.74, 0.101, 12.694], [7.983, 2.645, 11.887], [9.381, 3.056, 14.152], [0.348, 5.48, 14.061], [1.296, 1.143, 13.859], [3.804, 8.044, 15.929], [4.206, 3.437, 16.805], [7.774, 9.522, 14.744], [2.026, 7.673, 11.339], [4.624, 4.728, 13.613]]}, "run_times": ["melt and quench of 2 cells with the learned potential PET-MAD, 64 runs (159 atoms): 1,975 to 6,452 s each on 4 vCPUs (AMD EPYC, Intel Xeon).", "r²SCAN relaxation, 127 runs (159 atoms): 155 to 1,009 s each on 16 vCPUs (AMD EPYC, Intel Xeon).", "HSE06 single point, 4 runs (159 atoms): 439 to 896 s each on 16 vCPUs (AMD EPYC, Intel Xeon).", "r²SCAN relaxation (159 atoms): 468 s on 16 vCPUs (AMD EPYC)."]}